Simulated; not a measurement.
{"formula": "DyMoO4Cl", "space_group": "C2/m", "property": "orbital make-up of the electronic states", "method": {"name": "r²SCAN, with Löwdin's projections of the states", "program": "our DFT code", "known_error": "In our tests on 61 crystals, our DFT code and VASP agreed within 0.05 eV on a centre and 1 point on a share nine times in ten, but another choice of orbitals often changes a share by 10 to 60% of itself, and typically moves a centre by 0.1 eV, or by 0.3 for an early metal's d and 0.7 for a metal's p."}, "notes": ["Our DFT code projects the states on free atoms' orbitals, made orthogonal by Löwdin's method, and our own script averages over energy, so counts and shares are approximate.", "A shell's centre is the mean energy of the middle 80% of its filled states, over all its element's atoms, and its marks are the means around their 10% and 90% points. Its count includes its share of the bonds, so a formally empty shell has one too.", "What a shell has below the lowest energy that is counted, as in the 2s bands of N, O and F, is left out, so its count can be short.", "Energies are from the valence-band top, and states are counted down to −12 eV. A shell may have gaps between its marks, so its centre is a mean and needn't be a level. Weight in a distant band can pull a mark far out, and the centre too.", "The shares of the highest filled and the lowest empty state are means over any states that are degenerate with them. Those within 0.3 eV can differ, since a flatter band nearby can outweigh that state.", "The rest of the states lies in shells that aren't named, such as most elements' outer s, or in no orbital, as between the atoms. Most metals' empty p shells aren't projected on, so their neighbours' counts and shares take in part of that weight.", "The d shell of Dy is wide enough to take in part of the neighbours' states, so its weight in the filled states can be too high.", "The remaining notes are on the crystal's structure and ground state.", "Dy is calculated as trivalent, with its 4f electrons held in the core, so their moment and levels are left out. Its PAW file is pslibrary's, regenerated with an added f projector that was set by agreement with VASP.", "The gap in r²SCAN is usually too narrow, but the 4f levels that are left out, above all Pr's and Tb's, can really lie inside a wide gap, and make the real one narrower still."], "values": {"filled_shells": {"Dy 5d": {"electrons_per_atom": 1.2, "centre_eV": -3.19, "lower_mark_eV": -5.1, "upper_mark_eV": -1.1}, "Mo 4d": {"electrons_per_atom": 3.4, "centre_eV": -4.63, "lower_mark_eV": -5.3, "upper_mark_eV": -3.5}, "O 2p": {"electrons_per_atom": 4.7, "centre_eV": -2.93, "lower_mark_eV": -5.0, "upper_mark_eV": -1.2}, "Cl 3p": {"electrons_per_atom": 5.5, "centre_eV": -1.05, "lower_mark_eV": -2.4, "upper_mark_eV": -0.3}}, "shares_within_0.3_eV_of_the_valence_band_top_percent": {"Cl 3p": 93, "Dy 5d": 4, "O 2p": 2, "the rest": 1}, "shares_within_0.3_eV_of_the_conduction_band_bottom_percent": {"Mo 4d": 53, "O 2p": 26, "Dy 5d": 17, "Cl 3p": 1, "the rest": 4}, "shares_of_the_highest_filled_state_percent": {"Cl 3p": 93, "Dy 5d": 4, "O 2p": 2, "the rest": 1}, "shares_of_the_lowest_empty_state_percent": {"Mo 4d": 52, "O 2p": 22, "Dy 5d": 21, "Cl 3p": 3, "the rest": 3}}, "structure": {"cell": {"a": 10.223, "b": 7.224, "c": 6.82, "beta": 107.25}, "sites": [["Dy", "4i", 0.2229, 0, 0.1105], ["Mo", "4i", 0.3625, 0, 0.7315], ["O", "4i", 0.2953, 0, 0.4654], ["O", "4i", 0.4584, 0, 0.2007], ["O", "8j", 0.1997, 0.3106, 0.1529], ["Cl", "4i", 0.0092, 0, 0.7636]], "relaxed_in": "r²SCAN", "starting_structure": "a calculated one from the Materials Project"}, "ground_state": {"method": "r²SCAN", "program": "our DFT code", "energy_above_hull_meV_per_atom": 0, "magnetic_order_without_4f_moments": "none"}, "run_times": {"this_property": ["Our DFT code, r²SCAN single point with density of states (14 atoms, 100 k-points, 900-point k-mesh for the density of states): 26 s on 16 vCPUs (AMD EPYC)."]}}